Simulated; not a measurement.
{"formula": "BaSi2", "space_group": "P6/mmm", "property": "relaxed structure and formation energy", "method": {"name": "r²SCAN", "program": "dft", "known_error": "On alloys and other crystals with few anions or none in our tests, it missed measured formation enthalpies by 0.05 eV per atom and volumes by 1.5% on average. Its competing phases and elements may have used one too. Put on one zero, their energies agreed within 0.13 meV per atom in nine of ten, but about one magnetic run in fifty ended in another state."}, "notes": ["A learned potential took the relaxation's first steps, and DFT finished it. No distortion of lower symmetry was looked for, except any that an order of spins or orbitals brings, so the crystal may be unstable against one.", "The hull is built from a list of measured and predicted phases of these elements, in the same method. Most of those were relaxed by a learned potential and then loosely by DFT, which in a few left the potential's cell as it was.", "The states at the Fermi level are averaged over about 0.1 eV.", "The formation energy is relative to bcc Ba and diamond Si.", "A real form can lie above another if it is made at high pressure or temperature. DFT can also misrank two forms, as r²SCAN puts rutile above anatase, and hcp Co above bcc."], "structure": {"cell": {"a": 4.13, "c": 5.113}, "sites": [["Ba", "1a", 0, 0, 0], ["Si", "2d", "1/3", "2/3", 0.5]], "relaxed_in": "r²SCAN", "before_relaxation": {"source": "a calculated one from the Materials Project", "space_group": "P6/mmm", "cell": {"a": 4.123, "c": 5.139}, "sites": [["Ba", "1a", 0, 0, 0], ["Si", "2d", "1/3", "2/3", 0.5]]}}, "values": {"formation_energy_eV_per_atom": -0.393, "energy_above_hull_meV_per_atom": 63, "cohesive_energy_eV_per_atom": 4.18, "band_gap_eV": 0.0, "states_at_fermi_level_per_eV_per_atom": 0.62, "unenhanced_sommerfeld_coefficient_mJ_per_K2_per_mol_of_atoms": 1.46, "density_g_per_cm3": 4.25, "volume_Å3_per_atom": 25.18, "magnetic_order": "none", "dimensions_of_bonding": 3, "is_polar": false, "nearest_neighbours_Å": {"Si–Si": 2.38, "Ba–Si": 3.5}, "neighbours": {"Ba": "12 Si at 3.50 Å and 6 Ba at 4.13 Å", "Si": "3 Si at 2.38 Å and 6 Ba at 3.50 Å"}, "lowest_mixture_of_other_formulas": [{"formula": "Ba3Si5", "space_group": "Cmcm", "share_of_atoms": 0.889, "formation_energy_eV_per_atom": -0.479, "structure_is_by_analogy": true}, {"formula": "Si", "share_of_atoms": 0.111}], "energy_above_that_mixture_meV_per_atom": 32}, "measured": ["Measured on BaSi2 (phase not stated): band gap 1.3 eV (indirect, approximate).", "Measured on BaSi2 (orthorhombic BaSi2 type, Pnma): band gap 1.3 eV (300 K, indirect).", "Measured on BaSi2 (orthorhombic BaSi2 type, Pnma): density 3.68 g/cm³.", "Measured on BaSi2 (orthorhombic BaSi2 type, Pnma): density 3.54 g/cm³.", "Measured on BaSi2 (Pnma): formation enthalpy -36.6 kcal/mol (298 K).", "Measured on BaSi2 (Pnma): formation enthalpy -140 kJ/mol (powder, Knudsen effusion vapour pressures).", "Measured: volume 26.87 Å³/atom (diffraction)."], "notes_on_the_results": {"notes": ["The crystal lies 63 meV per atom above another structure of this formula, one from the Materials Project in space group Pnma. That structure has a formation energy of −0.456 eV per atom and 29.5 Å³ per atom, and is listed with 24 atoms in its primitive cell. On its own mesh of k-points, that structure's gap is 1.1 eV in r²SCAN. The Materials Project or the COD lists a sample in that space group.", "The relaxed crystal is itself among the listed phases, one from the Materials Project, and the Materials Project or the COD lists a sample in its space group.", "No moments survive from a start with parallel spins."]}, "run_times": {"relaxation_and_ground_state": ["The learned potential PET-MAD, first guess at the structure, which DFT may not use (3 atoms): 17 s on 4 vCPUs (AMD EPYC).", "r²SCAN single point, 3 runs (3 atoms): from 6 s (180 k-points, spin-polarised) to 7 s (567 k-points, light settings) on 4 vCPUs (AMD EPYC), summing to 19 s.", "r²SCAN relaxation (3 atoms, 648 k-points, 6 steps): 9 s on 4 vCPUs (AMD EPYC).", "r²SCAN relaxation (3 atoms, 3,328 k-points, 5 steps): 7 s on 16 vCPUs (AMD EPYC).", "r²SCAN single point with band energies (3 atoms, 800 k-points, bands at 228 k-points): 10 s on 4 vCPUs (AMD EPYC).", "Together these used 5.5 vCPU-minutes."]}}